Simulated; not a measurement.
{"formula": "CoMn(PO4)2", "space_group": "P1", "property": "relaxed structure and formation energy", "method": {"name": "r²SCAN+U (U = 2.3 eV on Co and 1.7 eV on Mn)", "program": "dft", "known_error": "On oxides and halides with a U in our tests, it missed measured formation enthalpies by 0.03 eV per atom and volumes by 1% on average. Its competing phases and elements may have used any of our builds. Put on one zero, their energies agreed within 0.13 meV per atom in nine of ten, but about one magnetic run in fifty ended in another state."}, "notes": ["A learned potential took the relaxation's first steps, and DFT finished it. No distortion of lower symmetry was looked for, except any that an order of spins or orbitals brings, so the crystal may be unstable against one.", "The hull is built from a list of measured and predicted phases of these elements, in the same method. Most of those were relaxed by a learned potential and then loosely by DFT, which in a few left the potential's cell as it was.", "The energies of the metals with a U, and of O₂, F₂ and Cl₂, each have a shift that is fitted to measured formation enthalpies.", "A label such as Co1 counts that element's sites, in the structure's order.", "The formation energy is relative to Co's fitted energy, Mn's fitted energy, black P (measured enthalpies usually start from red P or else from white P, which lies higher) and O₂'s fitted energy.", "In our tests on oxides, the gap in r²SCAN with a U missed measured ones by 0.5 eV on average, and was about as often too wide as too narrow.", "r²SCAN+U can choose the wrong magnetic order, or give one to a crystal that really has none.", "With a U, an order of the d orbitals can distort a crystal far more than it really does."], "caution": "Some of these results are doubtful; see the notes after them.", "structure": {"cell": {"a": 8.272, "b": 8.354, "c": 8.419, "alpha": 119.37, "beta": 90.67, "gamma": 118.82}, "sites": [["Co", "1a", 0, 0, 0], ["Co", "1a", 0.1397, 0.7131, 0.8568], ["Co", "1a", 0.6463, 0.7164, 0.362], ["Mn", "1a", 0.2854, 0.4302, 0.7184], ["Mn", "1a", 0.5013, 0.9977, 0.4996], ["Mn", "1a", 0.781, 0.4257, 0.2148], ["P", "1a", 0.1062, 0.9318, 0.6121], ["P", "1a", 0.1877, 0.5095, 0.1108], ["P", "1a", 0.3913, 0.2144, 0.3206], ["P", "1a", 0.5953, 0.9136, 0.8108], ["P", "1a", 0.6835, 0.4969, 0.8945], ["P", "1a", 0.8941, 0.2141, 0.4017], ["O", "1a", 0.0258, 0.5366, 0.1668], ["O", "1a", 0.0565, 0.3908, 0.6029], ["O", "1a", 0.0969, 0.891, 0.7723], ["O", "1a", 0.1561, 0.1641, 0.6911], ["O", "1a", 0.1593, 0.2954, 0.0569], ["O", "1a", 0.2079, 0.5454, 0.9438], ["O", "1a", 0.2294, 0.0321, 0.124], ["O", "1a", 0.262, 0.8985, 0.535], ["O", "1a", 0.3229, 0.3284, 0.4808], ["O", "1a", 0.3905, 0.6959, 0.2748], ["O", "1a", 0.393, 0.7248, 0.7846], ["O", "1a", 0.4638, 0.0952, 0.3583], ["O", "1a", 0.5272, 0.5343, 0.8586], ["O", "1a", 0.5547, 0.4017, 0.3101], ["O", "1a", 0.5804, 0.8838, 0.6117], ["O", "1a", 0.6207, 0.1226, 0.9683], ["O", "1a", 0.6388, 0.2713, 0.7343], ["O", "1a", 0.6904, 0.5248, 0.0914], ["O", "1a", 0.7279, 0.0357, 0.4237], ["O", "1a", 0.7596, 0.887, 0.8424], ["O", "1a", 0.8383, 0.3477, 0.3714], ["O", "1a", 0.8829, 0.6721, 0.9109], ["O", "1a", 0.9074, 0.7692, 0.4546], ["O", "1a", 0.9497, 0.0843, 0.2428]], "relaxed_in": "r²SCAN+U (U = 2.3 eV on Co and 1.7 eV on Mn)", "before_relaxation": {"source": "a calculated one from the Materials Project", "space_group": "R3", "cell": {"a": 8.601, "c": 20.524}, "sites": [["Co", "3a", 0, 0, 0], ["Co", "3a", 0, 0, 0.1407], ["Co", "3a", 0, 0, 0.4967], ["Mn", "3a", 0, 0, 0.3548], ["Mn", "3a", 0, 0, 0.6393], ["Mn", "3a", 0, 0, 0.8557], ["P", "9b", 0.0399, 0.3724, 0.9147], ["P", "9b", 0.0425, 0.6669, 0.4132], ["O", "9b", 0.0017, 0.8047, 0.8095], ["O", "9b", 0.0127, 0.1786, 0.9233], ["O", "9b", 0.022, 0.8375, 0.4211], ["O", "9b", 0.1336, 0.466, 0.8516], ["O", "9b", 0.1369, 0.4686, 0.977], ["O", "9b", 0.1441, 0.6712, 0.3509], ["O", "9b", 0.1662, 0.6834, 0.7379], ["O", "9b", 0.1704, 0.4874, 0.241]]}}, "values": {"formation_energy_eV_per_atom": -2.114, "energy_above_hull_meV_per_atom": 34, "band_gap_eV": 0.77, "gap_is_direct": false, "least_direct_gap_eV": 0.86, "density_g_per_cm3": 3.6, "volume_Å3_per_atom": 11.67, "magnetic_order": "ferrimagnetic", "kind_of_order_is_decided_in_this_method": false, "net_moment_μB_per_formula_unit": 2.0, "dimensions_of_bonding": 3, "is_polar": true, "nearest_neighbours_Å": {"P–O": 1.49, "Mn–O": 1.83, "Co–O": 1.87}, "neighbours": {"Co1": "6 O at 1.87 to 2.10 Å [CoO₆ octahedron, uneven bonds, angles 78 to 102°]", "Co2 and Co3": "6 O at 2.04 to 2.21 Å", "Mn1 and Mn2": "6 O at 1.83 to 1.96 Å [MnO₆ octahedron, angles 79 to 97°]", "Mn3": "6 O at 1.87 to 2.19 Å [MnO₆ octahedron, uneven bonds, angles 78 to 100°]", "P1, P2, P3, P4, P5 and P6": "4 O at 1.49 to 1.57 Å", "O1, O4, O8, O9, O12, O13, O16, O17 and O21": "1 P at 1.49 to 1.53 Å and 1 Mn at 1.83 to 2.00 Å (P–O–Mn 150 to 156°)", "O2, O6, O10, O11, O14, O15, O18 and O19": "1 P at 1.54 to 1.57 Å, 1 Mn at 1.92 to 2.00 Å and 1 Co at 2.13 to 2.21 Å", "O3, O7 and O22": "1 P at 1.53 to 1.54 Å and 2 Co at 1.99 to 2.21 Å", "O5, O20 and O24": "1 P at 1.50 to 1.52 Å and 1 Co at 1.87 to 1.94 Å (P–O–Co 149 to 151°)", "O23": "1 P at 1.53 Å, 1 Co at 2.04 Å and 1 Mn at 2.19 Å"}, "shortest_distances_of_other_pairs_Å": {"Co–Mn": 2.89, "Co–Co": 2.9}, "lowest_mixture_of_other_formulas": [{"formula": "MnPO4", "space_group": "P2_1/c", "share_of_atoms": 0.5, "formation_energy_eV_per_atom": -2.34, "structure_is_by_analogy": true}, {"formula": "Co2P2O7", "space_group": "P2_1/c", "share_of_atoms": 0.458, "formation_energy_eV_per_atom": -2.133, "structure_is_from": "the Materials Project"}, {"formula": "O2", "share_of_atoms": 0.042}], "energy_above_that_mixture_meV_per_atom": 34}, "notes_on_the_results": {"notes": ["The crystal's relaxation began in space group R3 with 36 atoms in the primitive cell, and didn't keep that symmetry.", "Through its 6 O, Co1 shares a face with 1 Co, and corners with 6 P. Through its 6 O, Co2 shares faces with 1 Co and 1 Mn, and corners with 6 P. Through its 6 O, Co3 shares faces with 2 Mn, and corners with 6 P. Through its 6 O, each Mn shares a face with 1 Co, and corners with 6 P. Through its 4 O, each P shares corners with 3 Co and 3 Mn.", "No other structure of this formula was found to lie lower.", "The magnetic order is undecided, since the lowest states are too close to rank with confidence.", "Occupations of the d shells' natural orbitals, out of 1 for each spin, with U = 2.3 eV on Co and 1.7 eV on Mn: Co2, majority 1.00 × 3, 0.99 × 2 and minority 1.00, 0.99, 0.10, 0.08, 0.03; Co1, majority 1.00 × 3, 0.99 × 2 and minority 1.00, 0.29, 0.23, 0.15, 0.14; Co3, majority 1.00 × 3, 0.99 × 2 and minority 1.00, 0.99, 0.10, 0.08, 0.03; Mn3, majority 1.00, 0.99 × 2, 0.97, 0.39 and minority 0.22, 0.15, 0.08, 0.07, 0.06. Other sites are left out.", "The electrons with a U may settle in several states, and this is the lowest that a search found in this cell. The orbitals with a U have less symmetry than the starting structure, and the atoms were free to follow.", "The band gap is indirect, from the zone-boundary point k = (0.5, −0.5, 0) to the zone-boundary point k = (0, 0.5, 0). Both edges of the gap belong to the majority spin. The least direct gap within one spin lies at a point near k = (0, 0.33, 0). Here k is in the reciprocal axes of the conventional cell."]}, "run_times": {"relaxation_and_ground_state": ["The learned potential PET-OMat, first guess at the structure, which DFT may not use (36 atoms): 16 s on 4 vCPUs (AMD EPYC).", "r²SCAN+U single point, 2 runs (36 atoms, 3×3×3 k-mesh, spin-polarised): 1.9 to 16 min each on 16 vCPUs (Intel Xeon).", "r²SCAN+U search for the lowest filling of the orbitals, 3 runs (36 atoms, spin-polarised, light settings): from 11 min (8 k-points) to 57 min (9 k-points) on 4 vCPUs (Intel Xeon), summing to 94 min.", "r²SCAN+U single point, 67 runs (spin-polarised): from 24 s (36 atoms, 3×3×3 k-mesh, light settings) to 12 min (72 atoms, 60 k-points) on 16 vCPUs, summing to 3.6 h.", "r²SCAN+U relaxation, 5 runs (spin-polarised): from 5.7 min (72 atoms, 24 k-points, 7 steps) to 26 min (36 atoms, 98 k-points, 16 steps) on 16 vCPUs (Intel Xeon), summing to 60 min.", "r²SCAN+U single point with band energies, 3 runs (36 atoms, 120 k-points, spin-polarised): from 2.4 min (bands at 15 k-points) to 3.8 min (bands at 230 k-points) on 16 vCPUs (Intel Xeon), summing to 8.9 min.", "Together these used 86 vCPU-hours."]}}